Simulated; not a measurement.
{"material": "ScNiSi3", "space_group": "Cmmm (65)", "method": "Plane-wave PAW DFT in our DFT code, on a perfect, fully ordered crystal, which may really be disordered, or stable only at another pressure or temperature. The main method, r²SCAN, relaxed it at 0 K within its space group, and searched its primitive cell for a lower electronic or magnetic state. Its Fermi surface is in r²SCAN, PBEsol, LAK (the meta-GGA of Lebeda, Aschebrock and Kümmel) and HSE06, all from that structure and any moments, with no further search. Spin–orbit coupling is left out unless it's named. The interpolated bands were cut into sheets at a row of energies, for a thermal mean at 295 K, and Chambers's formula was summed over the electrons' semiclassical orbits on them, without magnetic breakdown. Except in any section on phonons, the scattering isn't calculated. Every state is assumed to have either the same mean free path λ or the same relaxation time, whose size then cancels from the weak-field Hall coefficient.", "definitions": "The Hall tensor R is that of E = (R B) × J, and is negative for electrons. Its mean is a third of its trace. The Hall density is 1/|eR|, from that mean, and counts the carriers only for a single round pocket. ρλ is the resistivity times an equal path, and its mean is that of the mean conductivity. The Hall mobility is the size of the mean R over the mean resistivity, so in an anisotropic metal it mixes directions. It's left out where the anisotropy is extreme, or puts it above the mobility for every choice of axes. The ballistic conductance is per area of the named plane. x lies along a, y in the plane of a and b, and z at right angles to both.", "tests": "Our tests, as shares of a Hall tensor's largest component (or of 0.5e-10 m³/C, if that is more), for assumed scattering: in the main method, finer meshes and sheets moved about 4,000 metals' tensors at 0 K by a median 0.3%, about one in 100 by over 10%, and the worst by 56%. Our own sum over the triangles stands in for the orbits where the usual sheets failed, where ρλ differs over tenfold between directions, or where the tensors at 0 and 295 K lie very far apart. In PBEsol, VASP with BoltzTraP2 repeated 131 cells of up to 8 atoms within a median 2.5% for equal paths and 5% for equal times, though a tenth were over about 20% off, and the worst 73%. The finer settings moved the mean transverse magnetoresistance at 100 T nm by a median 0.3% of itself and up to 20%, where it's over 0.001%. HSE06's k-mesh is twice as coarse as the others', and neither it nor the phonons' meshes were tested.", "lab_check": "Our Hall coefficients missed their lab check, which was fixed beforehand for equal paths. In 15 nonmagnetic compounds at room temperature, two of them silicides and none an aluminide, the main method's differed from the measured ones by a median 59%, with one sign wrong, and 5 of 14 elements' signs were wrong too. For equal times the compounds' differed by 57%, with no sign wrong. With the phonons' own scattering they differed by 39%, with no sign wrong, in the 14 that gave a value. Most of the measurements are of films or were read off figures, and three doubtful ones were left out. Other studies of three of our worst misses, which we looked for only afterwards, differ from those used by up to tenfold and lie nearer to ours, so these figures may overstate our errors up to twofold.", "doubts": ["Some of these results are doubtful; see the notes after them."], "with_the_phonons'_scattering": "Its phonons weren't calculated, so its stability is unchecked too.", "Hall_coefficient_at_295_K_for_assumed_scattering_1e-10_m3_C": {"r²SCAN": {"equal_mean_free_paths": {"field along a": -1.47, "field along b": 4.21, "field along c": -2.63, "mean": 0.036}, "equal_relaxation_times": {"field along a": -0.648, "field along b": 2.4, "field along c": 0.169, "mean": 0.641}}, "PBEsol": {"equal_mean_free_paths": {"field along a": -0.815, "field along b": 4.32, "field along c": -2.74, "mean": 0.255}, "equal_relaxation_times": {"field along a": -0.522, "field along b": 2.61, "field along c": -0.052, "mean": 0.679}}, "LAK": {"equal_mean_free_paths": {"field along a": -1.67, "field along b": 4.24, "field along c": -1.9, "mean": 0.225}, "equal_relaxation_times": {"field along a": -0.898, "field along b": 2.48, "field along c": 0.504, "mean": 0.695}}, "HSE06": {"equal_mean_free_paths": {"field along a": -1.6, "field along b": 4.17, "field along c": -3.38, "mean": -0.268}, "equal_relaxation_times": {"field along a": 0.285, "field along b": 2.29, "field along c": 0.909, "mean": 1.16}}}, "its_mean_for_equal_paths": {"sign": "The methods disagree on its sign.", "range_across_methods_1e-10_m3_C": 0.523, "as_percent_of_their_mean_size": 270.0, "equal_times_give_the_opposite_sign_in": ["HSE06"]}, "by_band_in_r²SCAN_for_equal_paths": {"about": "The bands near the Fermi level, upwards in energy, but for those with next to no part. Two that a screw axis sticks together on a face of the zone count as one.", "bands": [{"percent_of_the_conductivity": 14.6, "part_of_the_mean_Hall_coefficient_1e-10_m3_C": 2.44}, {"percent_of_the_conductivity": 54.6, "part_of_the_mean_Hall_coefficient_1e-10_m3_C": -1.53}, {"percent_of_the_conductivity": 30.8, "part_of_the_mean_Hall_coefficient_1e-10_m3_C": -0.873}]}, "magnetoresistance": {"about": "The rise of the resistivity in a field, in % and to no finer than 0.001, for equal paths. It depends only on the field times the path. A mean is over fields and currents along x, y and z. These values have no lab check.", "transverse_mean": {"r²SCAN": {"100 T nm": 2.5, "1000 T nm": 57.0}, "PBEsol": {"100 T nm": 2.4, "1000 T nm": 56.0}, "LAK": {"100 T nm": 2.4, "1000 T nm": 57.0}, "HSE06": {"100 T nm": 2.3, "1000 T nm": 57.0}}, "longitudinal_mean": {"r²SCAN": {"100 T nm": 0.9, "1000 T nm": 17.0}, "PBEsol": {"100 T nm": 0.89, "1000 T nm": 17.0}, "LAK": {"100 T nm": 0.9, "1000 T nm": 17.0}, "HSE06": {"100 T nm": 0.87, "1000 T nm": 17.0}}, "in_r²SCAN_at_100_T_nm": {"field along x": {"current along x": 0.46, "current along y": 3.4, "current along z": 0.86}, "field along y": {"current along x": 3.4, "current along y": 1.9, "current along z": 2.3}, "field along z": {"current along x": 1.4, "current along y": 3.5, "current along z": 0.38}}}, "Fermi_surface": {"r²SCAN": {"rho_lambda_1e-16_ohm_m2": {"along a": 14.3, "along b": 47.1, "along c": 15.2, "mean": 19.1}, "mean_speed_1e5_m_s": 6.89, "ballistic_conductance_1e15_S_m2": {"(001)": 0.462, "(100)": 0.488, "(010)": 0.227, "(110)": 0.481, "(101)": 0.444, "(011)": 0.456, "(111)": 0.442}}, "PBEsol": {"rho_lambda_1e-16_ohm_m2": {"along a": 14.5, "along b": 44.2, "along c": 15.2, "mean": 19.0}, "mean_speed_1e5_m_s": 6.52, "ballistic_conductance_1e15_S_m2": {"(001)": 0.46, "(100)": 0.483, "(010)": 0.235, "(110)": 0.476, "(101)": 0.445, "(011)": 0.454, "(111)": 0.443}}, "LAK": {"rho_lambda_1e-16_ohm_m2": {"along a": 14.4, "along b": 48.1, "along c": 15.0, "mean": 19.1}, "mean_speed_1e5_m_s": 7.07, "ballistic_conductance_1e15_S_m2": {"(001)": 0.466, "(100)": 0.486, "(010)": 0.224, "(110)": 0.478, "(101)": 0.443, "(011)": 0.459, "(111)": 0.441}}, "HSE06": {"rho_lambda_1e-16_ohm_m2": {"along a": 14.2, "along b": 49.5, "along c": 15.0, "mean": 19.1}, "mean_speed_1e5_m_s": 8.27, "ballistic_conductance_1e15_S_m2": {"(001)": 0.467, "(100)": 0.489, "(010)": 0.221, "(110)": 0.482, "(101)": 0.445, "(011)": 0.46, "(111)": 0.443}}}, "at_0_K": {"Hall_coefficient_1e-10_m3_C": {"r²SCAN": {"equal_mean_free_paths": {"field along a": -3.42, "field along b": 3.13, "field along c": -5.49, "mean": -1.92}, "equal_relaxation_times": {"field along a": -1.15, "field along b": 2.17, "field along c": -0.244, "mean": 0.26}}}, "largest_change_of_a_component_with_finer_meshes_and_sheets_in_r²SCAN": {"equal_mean_free_paths": {"1e-10_m3_C": 0.014, "percent_of_the_largest_component": 0.3}, "equal_relaxation_times": {"1e-10_m3_C": 0.007, "percent_of_the_largest_component": 0.3}}}, "copper_calculated_likewise": {"Hall_coefficient_at_295_K_1e-10_m3_C": {"with_the_phonons'_scattering": {"r²SCAN": -0.399, "PBEsol": -0.389, "RPBE": -0.477}, "equal_mean_free_paths": {"r²SCAN": -0.357, "PBEsol": -0.358, "LAK": -0.35, "HSE06": -0.375}, "equal_relaxation_times": {"r²SCAN": -0.452, "PBEsol": -0.453, "LAK": -0.444, "HSE06": -0.472}}, "transverse_magnetoresistance_at_100_T_nm_percent": {"r²SCAN": 0.027, "PBEsol": 0.027, "LAK": 0.027, "HSE06": 0.028}}, "structure_in_r²SCAN": {"conventional_cell": {"lengths_A": [3.8353, 20.5951, 3.8193], "angles_deg": [90.0, 90.0, 90.0]}, "primitive_vectors_A": [[1.9177, -10.2975, 0.0], [1.9177, 10.2975, 0.0], [0.0, 0.0, 3.8193]], "fractional_sites": [["Sc", 0.8306, 0.1694, 0.0], ["Sc", 0.1694, 0.8306, 0.0], ["Ni", 0.6123, 0.3877, 0.5], ["Ni", 0.3877, 0.6123, 0.5], ["Si", 0.5571, 0.4429, 0.0], ["Si", 0.4429, 0.5571, 0.0], ["Si", 0.9428, 0.0572, 0.5], ["Si", 0.0572, 0.9428, 0.5], ["Si", 0.7182, 0.2818, 0.5], ["Si", 0.2818, 0.7182, 0.5]]}, "notes_on_the_results": {"doubts": ["In HSE06 the program warned of a possible lower state, with a gap or unpaired spins, though true metals can get that warning too. None was searched for.", "For a field along at least one axis, the Hall coefficient's sign depends on the scattering.", "In r²SCAN its bands' parts of the mean Hall coefficient for equal paths nearly cancel, so unequal scattering could change even its sign.", "In r²SCAN its ρλ differs 3.3-fold between directions, so a polycrystal's Hall coefficient can lie far from this mean."]}, "run_times": ["r²SCAN relaxation of the crystal, with a search for lower electronic states, in our DFT code (10 atoms): 256 s on 32 vCPUs (AMD EPYC).", "r²SCAN Fermi sheets at 295 K, with their orbits in a magnetic field, in our DFT code (10 atoms): 875 s on 16 vCPUs (AMD EPYC 9755).", "r²SCAN Fermi sheets at 0 K, with their orbits in a magnetic field, in our DFT code, 2 runs (10 atoms): 65 to 177 s each on 16 vCPUs (Intel Xeon).", "PBEsol Fermi sheets at 295 K, with their orbits in a magnetic field, in our DFT code (10 atoms): 213 s on 16 vCPUs (AMD EPYC).", "LAK Fermi sheets at 295 K, with their orbits in a magnetic field, in our DFT code (10 atoms): 509 s on 16 vCPUs (Intel Xeon).", "HSE06 Fermi sheets at 295 K, with their orbits in a magnetic field, in our DFT code (10 atoms): 261 s on 16 vCPUs (AMD EPYC 9R45)."]}